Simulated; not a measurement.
{"material": "amorphous SiO₂/largely crystalline HfO₂ with an oxide layer of 50% Ca and 50% V", "family": "dipole layers between amorphous silica and largely crystalline hafnia", "design": {"dopant": "V", "codopant": "Ca", "share": 50}, "added_cations_1e14_per_cm2": {"Ca": 3.63, "V": 3.63}, "method": "Learned potentials made this structure. NEP89 quenched the two films, and PET-MAD relaxed them, and then, with every mass set to 25 u, melted the middle of the stack at 5000 K, held it at 3200 K for 4.5 ps, cooled it to 1400 K in 9 ps and then to 100 K, and relaxed it. r²SCAN at 500 eV (PAW, Γ point, dipole correction) then relaxed it for up to 12 steps, towards 0.12 eV/Å. Atoms tagged 0 stayed where the potentials put them, and those tagged 2 moved as one body. The undoped stacks' and crystalline oxides' values were calculated beforehand in the DFT code, with the same PAW files. A threshold shift is the vacuum step of a blank, which is the same stack with a layer of HfO₂, less this stack's.", "check_against_measurements": "This method missed its check: for six elements, differences between mean shifts were 0.32 V off, where 0.25 was allowed and predicting no change gives 0.44. That supports a large change's direction, and not its size. The other quantities are unchecked. No measured shift was compared for Ca. No measured shift was compared for V.", "limits": "There is no silicon channel, gate metal or fixed charge, and the layer was put at the interface by hand. The potentials have no explicit long-range electrostatics. PET-MAD's energies favour large dipoles more than r²SCAN's do, so it probably exaggerates differences between layers. The slab's free faces can set its gap. The melt's height is fixed by an assumed volume for each oxide, which the added thickness mostly repeats.", "note": "This is one small glass. Its step scatters from glass to glass by 0.6 to 1.2 V, depending on the layer, so only the mean of many is a prediction. A state's shares are as the DFT code divides it among the atoms, and another division would give other shares.", "zero_of_the_shifts": "The blank only adds HfO₂ to HfO₂, which should shift nothing, yet its vacuum step lies 0.26 ± 0.05 V from that of the stack with no layer, for an unknown cause. So the zero of these shifts is unsure by about that much, and those from the blank were mostly more negative than the measured ones.", "threshold_shift_of_all_cells_V": {"mean": -0.454, "standard_error": 0.074, "cells": 126, "mean_from_the_stack_with_no_layer": -0.197}, "r2SCAN": {"vacuum_step_hafnia_less_silica_eV": -1.972, "slab_gap_eV": 1.692, "highest_filled_state_shares": {"Si": 0.04, "O": 0.94, "Hf": 0.0, "Ca": 0.02, "V": 0.0}, "lowest_empty_state_shares": {"Si": 0.0, "O": 0.24, "Hf": 0.03, "Ca": 0.01, "V": 0.73}, "threshold_shift_V": 0.278, "largest_force_left_eV_per_angstrom": 0.113, "dopants": {"Ca": {"effective_coordination_number": 4.7, "oxygen_bond_angstrom": 2.313, "share_of_its_oxygens_on_Si": 0.35, "share_of_its_oxygens_on_Hf": 0.65}, "V": {"effective_coordination_number": 4.06, "oxygen_bond_angstrom": 1.731, "share_of_its_oxygens_on_Si": 0.18, "share_of_its_oxygens_on_Hf": 0.65}}, "Si_O_Si_bridges": 41, "oxygens_on_one_Si": 14, "O_O_bonds": 0}, "structure_from_the_learned_potentials": {"cell_angstrom": [10.5, 10.5, 29.0], "elements": "Si O O O O O Si O O O O O Si Si O Si O O O Si O O O Si O Si Si Si O O Si Si O Si Si Si O O O Si Si O Si O O Si O O O O O Si O Si O O O O Si O Si O Si O O O O O O O O O O O O O O O Hf Hf O O O O O Hf Hf Hf Hf O O O O O O O Hf O Hf Hf O Hf O Hf Hf O O O O O Hf O O O O O O Hf O O O Hf O O Hf Hf O Hf O O Hf O Hf Hf O Hf O O O O O O Hf Hf Ca O O O O V O O O V O Ca O V O O Ca O O Ca O V", "tags": "1101111100111111100001001000011101100010000010000010101010100010111001111112221212212121112122112122222122211121121221121211111222122122111222111111111111111111111111", "positions_angstrom": [[9.844, 2.889, 11.233], [2.202, 5.966, 13.136], [5.498, 1.942, 7.669], [5.626, 7.754, 11.621], [8.814, 2.197, 12.175], [3.616, 7.777, 9.879], [2.552, 6.678, 9.363], [1.863, 5.552, 16.484], [8.62, 5.064, 6.57], [3.021, 6.167, 7.876], [2.546, 1.116, 11.864], [9.336, 4.29, 10.647], [4.933, 8.524, 10.414], [4.543, 2.537, 13.592], [4.716, 5.435, 12.308], [7.638, 5.358, 19.127], [7.191, 5.565, 11.523], [2.45, 4.68, 5.667], [6.457, 4.384, 7.898], [3.416, 8.642, 6.131], [3.221, 0.674, 7.309], [8.223, 5.982, 9.072], [1.993, 8.897, 6.926], [6.089, 3.212, 6.847], [1.105, 10.421, 18.342], [8.752, 9.887, 7.192], [2.376, 6.126, 6.361], [6.188, 8.374, 7.681], [5.011, 3.895, 5.844], [3.934, 1.693, 9.787], [3.14, 5.204, 12.117], [4.015, 0.955, 11.215], [9.232, 0.253, 5.892], [8.594, 5.732, 10.623], [1.846, 6.039, 14.862], [0.744, 7.982, 7.453], [3.233, 3.182, 7.662], [9.786, 8.64, 7.364], [1.15, 7.453, 8.991], [7.53, 5.58, 7.686], [8.826, 3.444, 6.471], [0.48, 1.343, 7.51], [0.002, 1.269, 5.95], [3.533, 9.895, 5.1], [2.633, 5.504, 10.573], [3.462, 3.5, 6.063], [7.404, 2.807, 5.999], [4.726, 8.61, 7.064], [8.807, 0.345, 8.511], [3.287, 2.171, 5.156], [6.544, 6.86, 13.812], [3.953, 1.818, 8.211], [0.808, 3.246, 11.934], [2.821, 0.724, 5.703], [3.175, 3.455, 12.86], [9.991, 2.781, 5.543], [5.056, 1.698, 12.251], [9.069, 2.975, 8.013], [6.06, 6.376, 12.324], [6.768, 6.92, 7.263], [9.789, 1.638, 8.57], [0.836, 6.633, 6.523], [1.829, 2.304, 12.705], [7.237, 9.408, 7.018], [4.492, 9.958, 10.993], [10.34, 1.896, 10.03], [0.874, 7.349, 14.805], [3.229, 7.18, 5.45], [1.272, 0.677, 5.189], [9.481, 6.83, 11.307], [5.838, 3.377, 14.049], [6.05, 8.655, 9.259], [0.738, 2.048, 19.851], [8.829, 5.645, 20.222], [8.755, 2.053, 20.14], [9.937, 5.45, 23.851], [1.88, 5.456, 23.89], [7.448, 3.707, 22.082], [2.292, 5.426, 18.435], [0.732, 0.2, 23.471], [8.782, 0.233, 18.322], [9.974, 3.699, 21.893], [1.881, 8.949, 23.89], [4.176, 6.756, 17.988], [4.682, 5.462, 23.832], [10.164, 0.34, 19.8], [3.312, 8.954, 22.355], [10.131, 3.719, 19.761], [10.248, 4.319, 16.21], [3.499, 8.952, 20.221], [4.683, 1.961, 23.833], [0.947, 9.123, 20.313], [9.974, 7.201, 21.894], [4.723, 7.206, 21.873], [6.942, 1.706, 16.247], [6.084, 1.807, 19.921], [8.565, 5.457, 22.378], [3.455, 6.687, 15.095], [8.565, 1.957, 22.377], [0.732, 7.202, 23.472], [7.45, 7.209, 22.082], [5.973, 0.21, 23.465], [4.682, 8.959, 23.829], [9.921, 8.056, 16.077], [0.734, 3.701, 23.472], [2.194, 0.202, 22.072], [4.722, 3.705, 21.877], [3.601, 1.811, 20.147], [3.376, 3.773, 18.264], [3.661, 5.502, 20.19], [5.975, 3.708, 23.465], [7.113, 6.794, 18.536], [3.577, 10.243, 18.117], [7.122, 5.459, 23.895], [8.39, 4.082, 18.388], [2.197, 3.705, 22.075], [9.937, 8.958, 23.849], [7.702, 8.93, 18.493], [5.973, 3.354, 17.911], [1.884, 1.951, 23.89], [6.268, 0.028, 18.142], [5.975, 7.209, 23.462], [6.237, 5.077, 19.957], [9.634, 8.056, 18.141], [5.204, 6.916, 19.787], [6.625, 3.647, 15.915], [0.851, 5.583, 19.914], [3.314, 1.954, 22.358], [7.125, 1.961, 23.9], [7.446, 0.211, 22.083], [4.785, 3.468, 19.65], [7.122, 8.96, 23.896], [3.313, 5.456, 22.357], [4.889, 0.092, 19.726], [2.194, 7.204, 22.07], [8.564, 8.96, 22.376], [8.807, 8.932, 20.282], [1.74, 7.654, 18.419], [5.714, 5.508, 16.104], [4.721, 0.207, 21.876], [9.942, 1.951, 23.846], [9.973, 0.198, 21.891], [10.44, 7.422, 19.857], [7.362, 1.793, 18.371], [7.437, 1.474, 13.52], [8.819, 8.108, 14.237], [0.68, 4.0, 18.063], [6.035, 8.761, 19.824], [9.169, 0.709, 14.639], [7.185, 8.328, 14.708], [5.473, 8.262, 15.947], [4.047, 1.613, 14.77], [9.556, 6.137, 16.381], [4.681, 6.8, 16.261], [6.632, 9.757, 14.11], [2.05, 1.98, 18.008], [8.456, 3.878, 15.398], [0.156, 0.887, 15.235], [0.181, 2.124, 16.443], [7.873, 8.67, 16.396], [9.968, 6.273, 13.275], [1.263, 1.617, 14.014], [0.532, 9.85, 15.871], [5.233, 0.125, 16.055], [0.739, 4.736, 14.55], [2.227, 9.233, 18.902]]}, "structure_after_r2SCAN": {"cell_angstrom": [10.5, 10.5, 29.0], "elements": "Si O O O O O Si O O O O O Si Si O Si O O O Si O O O Si O Si Si Si O O Si Si O Si Si Si O O O Si Si O Si O O Si O O O O O Si O Si O O O O Si O Si O Si O O O O O O O O O O O O O O O Hf Hf O O O O O Hf Hf Hf Hf O O O O O O O Hf O Hf Hf O Hf O Hf Hf O O O O O Hf O O O O O O Hf O O O Hf O O Hf Hf O Hf O O Hf O Hf Hf O Hf O O O O O O Hf Hf Ca O O O O V O O O V O Ca O V O O Ca O O Ca O V", "tags": "1101111100111111100001001000011101100010000010000010101010100010111001111112221212212121112122112122222122211121121221121211111222122122111222111111111111111111111111", "positions_angstrom": [[9.791, 2.99, 11.255], [2.105, 6.039, 13.086], [5.498, 1.942, 7.669], [5.556, 7.788, 11.649], [8.692, 2.302, 12.122], [3.594, 7.798, 9.878], [2.543, 6.693, 9.349], [1.634, 5.519, 16.519], [8.62, 5.064, 6.57], [3.021, 6.167, 7.876], [2.539, 1.136, 11.849], [9.415, 4.512, 10.863], [4.91, 8.55, 10.41], [4.475, 2.608, 13.573], [4.624, 5.457, 12.313], [7.365, 5.373, 19.122], [7.052, 5.563, 11.463], [2.45, 4.68, 5.667], [6.457, 4.384, 7.898], [3.416, 8.642, 6.131], [3.221, 0.674, 7.309], [8.233, 5.936, 9.069], [1.993, 8.897, 6.926], [6.089, 3.212, 6.847], [0.826, 10.426, 18.347], [8.752, 9.887, 7.192], [2.376, 6.126, 6.361], [6.188, 8.374, 7.681], [5.011, 3.895, 5.844], [3.934, 1.734, 9.788], [3.058, 5.233, 12.108], [4.013, 0.995, 11.207], [9.232, 0.253, 5.892], [8.478, 5.835, 10.653], [1.764, 5.974, 14.89], [0.744, 7.982, 7.453], [3.233, 3.182, 7.662], [9.786, 8.64, 7.364], [1.134, 7.457, 8.995], [7.53, 5.58, 7.686], [8.826, 3.444, 6.471], [0.48, 1.343, 7.51], [0.002, 1.269, 5.95], [3.533, 9.895, 5.1], [2.57, 5.521, 10.558], [3.462, 3.5, 6.063], [7.404, 2.807, 5.999], [4.726, 8.61, 7.064], [8.807, 0.345, 8.511], [3.287, 2.171, 5.156], [6.45, 6.836, 13.817], [3.953, 1.818, 8.211], [0.765, 3.23, 11.969], [2.821, 0.724, 5.703], [3.099, 3.487, 12.87], [9.991, 2.781, 5.543], [5.029, 1.783, 12.236], [9.069, 2.975, 8.013], [5.972, 6.388, 12.317], [6.768, 6.92, 7.263], [9.789, 1.638, 8.57], [0.836, 6.633, 6.523], [1.788, 2.284, 12.711], [7.237, 9.408, 7.018], [4.49, 9.999, 10.978], [10.274, 2.006, 10.034], [0.88, 7.355, 14.886], [3.229, 7.18, 5.45], [1.272, 0.677, 5.189], [9.182, 7.089, 11.279], [5.728, 3.475, 14.086], [6.041, 8.641, 9.265], [0.452, 2.065, 19.868], [8.552, 5.641, 20.221], [8.48, 2.061, 20.128], [9.662, 5.466, 23.843], [1.605, 5.472, 23.882], [7.173, 3.724, 22.074], [2.035, 5.424, 18.457], [0.457, 0.216, 23.463], [8.529, 0.236, 18.313], [9.7, 3.716, 21.886], [1.606, 8.965, 23.883], [3.991, 6.739, 17.944], [4.407, 5.478, 23.824], [9.901, 0.347, 19.797], [3.038, 8.971, 22.348], [9.845, 3.734, 19.748], [10.154, 4.293, 16.142], [3.232, 8.957, 20.215], [4.408, 1.977, 23.826], [0.696, 9.122, 20.314], [9.699, 7.218, 21.886], [4.448, 7.223, 21.866], [6.774, 1.716, 16.254], [5.817, 1.796, 19.93], [8.29, 5.474, 22.37], [3.444, 6.221, 15.119], [8.29, 1.974, 22.37], [0.458, 7.218, 23.465], [7.176, 7.226, 22.075], [5.698, 0.226, 23.458], [4.407, 8.975, 23.822], [9.796, 7.984, 16.074], [0.459, 3.717, 23.465], [1.919, 0.218, 22.065], [4.447, 3.721, 21.87], [3.33, 1.821, 20.141], [3.119, 3.784, 18.286], [3.394, 5.547, 20.183], [5.7, 3.725, 23.458], [6.872, 6.836, 18.583], [3.307, 10.251, 18.125], [6.847, 5.476, 23.887], [8.088, 4.088, 18.38], [1.922, 3.721, 22.068], [9.663, 8.974, 23.842], [7.46, 8.936, 18.478], [5.697, 3.314, 17.9], [1.609, 1.967, 23.882], [6.008, 0.023, 18.119], [5.7, 7.225, 23.455], [5.964, 5.087, 19.944], [9.397, 8.055, 18.133], [4.946, 6.942, 19.788], [6.53, 3.67, 15.941], [0.579, 5.599, 19.922], [3.039, 1.97, 22.351], [6.85, 1.977, 23.892], [7.172, 0.227, 22.076], [4.542, 3.465, 19.64], [6.847, 8.977, 23.888], [3.038, 5.473, 22.35], [4.63, 0.091, 19.713], [1.919, 7.221, 22.063], [8.29, 8.976, 22.369], [8.549, 8.945, 20.269], [1.508, 7.665, 18.385], [5.864, 5.619, 16.262], [4.446, 0.224, 21.869], [9.667, 1.968, 23.839], [9.698, 0.214, 21.883], [10.18, 7.431, 19.858], [7.096, 1.784, 18.378], [7.369, 1.54, 13.516], [8.771, 8.078, 14.222], [0.42, 3.997, 18.074], [5.778, 8.786, 19.826], [9.094, 0.722, 14.573], [7.125, 8.303, 14.674], [5.183, 8.246, 15.857], [3.981, 1.629, 14.7], [9.407, 6.096, 16.352], [4.617, 6.72, 16.267], [6.577, 9.746, 14.098], [1.825, 1.974, 18.076], [8.362, 3.78, 15.398], [0.074, 0.853, 15.201], [0.121, 2.115, 16.375], [7.658, 8.595, 16.376], [10.244, 6.537, 12.991], [1.226, 1.536, 13.99], [0.393, 9.812, 15.846], [5.077, 0.113, 15.98], [0.669, 4.733, 14.485], [1.965, 9.243, 18.896]]}, "run_times": ["melt and quench of 2 cells with the learned potential PET-MAD, 64 runs (166 atoms): 2,355 to 5,177 s each on 4 vCPUs (AMD EPYC, Intel Xeon).", "r²SCAN relaxation, 128 runs (166 atoms): 123 to 894 s each on 16 vCPUs (AMD EPYC, Intel Xeon).", "HSE06 single point, 4 runs (166 atoms): 862 to 1,132 s each on 16 vCPUs (Intel Xeon)."]}